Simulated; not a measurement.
{"formula": "Ti4Nb3Bi", "space_group": "P4/mmm", "property": "optical response and colour of a metal", "method": {"name": "r²SCAN", "program": "dft", "known_error": "In our tests on 21 metals, its reflectance near 633 nm missed the measured one by 4 percentage points in the median, but by 19 to 28 in copper, TiN and AuAl₂, and in an earlier test by 38 in VN."}, "notes": ["The spectrum is that of independent particles, without local fields or spin–orbit coupling. The free electrons' damping isn't calculated, but taken as 0.1 eV. The transitions between bands are smeared by 0.1 eV, and their lifetimes, which would smooth peaks and dips, are left out.", "A reflectance is a flat surface's at normal incidence, and the colour is that of its mirror reflection in daylight. They and ε are means over polarisations. The film is free-standing and has that mean ε, and the sunlight is AM1.5G. The sphere is far smaller than the wavelength, and a value for a range is a mean over photon energy.", "These are the figures of the magnetic order that is given, and can change much with that order. The plasma energy and colour can be far off if the moments are false.", "The lowest plasmon is taken as the first energy at which ε₁ rises through zero with an ε₂ under 2, or under 5 if that zero is sharp. The strongest peak of energy loss can lie far higher. Over 8 eV ε₁ often grazes zero, so the plasmon can be many eV wide, and another zero could have counted. Its energy hasn't been tested against measurement.", "The remaining notes are on the crystal's structure and ground state.", "r²SCAN can give a metal moments that are too large, or that the real one lacks, and can choose the wrong order."], "values": {"unscreened_plasma_energy_of_free_electrons_eV": 2.59, "least_unscreened_plasma_energy_over_polarisations_eV": 2.48, "polarisation_of_plasmon_and_onset": "none, as they are those of the mean ε", "lowest_plasmon_eV": 18.59, "interband_onset_eV": null, "reflectance_percent": {"450 nm": 51, "550 nm": 54, "633 nm": 57, "650 nm": 58}, "permittivity_at_633_nm": {"ε1": -1.5, "ε2": 23}, "interband_ε2": {"0.5 eV": 98, "0.75 eV": 69, "1 eV": 50, "1.25 eV": 39, "1.5 eV": 35, "2 eV": 22, "3 eV": 17, "5 eV": 12}, "plasmonic_quality_−ε1/ε2_at_633_nm": 0.06, "colour_CIELAB": {"L*": 78, "a*": 1, "b*": 3, "C*": 3}, "sunlight_absorbed_by_an_opaque_piece_percent": 40, "daylight_through_a_10_nm_film_percent": 21, "width_of_hyperbolic_range_eV": 0.0, "absorption_of_a_small_sphere_in_water_um2_per_um3": {"400 to 700 nm": 13, "700 to 1350 nm": 4.0}, "mean_interband_ε2_from_800_to_2500_nm": 55}, "structure": {"cell": {"a": 4.731, "c": 6.556}, "sites": [["Ti", "4i", 0, 0.5, 0.2349], ["Nb", "1a", 0, 0, 0], ["Nb", "1b", 0, 0, 0.5], ["Nb", "1c", 0.5, 0.5, 0], ["Bi", "1d", 0.5, 0.5, 0.5]], "relaxed_in": "r²SCAN", "starting_structure": "a calculated one from the Alexandria database"}, "ground_state": {"method": "r²SCAN", "program": "dft", "energy_above_hull_meV_per_atom": 55, "magnetic_order": "antiferromagnetic"}, "notes_on_the_results": {"notes": ["The free electrons' plasma energy is 2.59 eV (2.6 across c and 2.5 along c). The mean ε₁ first rises through zero at 0.25 eV, but with an ε₂ of 142 that is too damped to count as a plasmon. The lowest zero that is sharp, or has little loss, is the plasmon at 18.59 eV.", "The mean ε₂ of the transitions between bands is already over 1 at 0.3 eV, the lowest energy that is looked at, so no onset is given. A clear window, in which it stays under 1 just above the plasmon, is looked for only where the plasmon lies under 5 eV.", "The absorption of a small sphere of it in water has no strong, clear peak between 0.5 and 5 eV, but rises to 43 μm² per μm³ by 5 eV. The sphere's plasmon needs ε₁ near −3.5 and a small ε₂.", "From 2.08 eV to 2.84 eV, ε₁ is negative for one polarisation and positive for another, and that is the widest of several such stretches. But to count as hyperbolic it has to be larger in size than ε₂ in both, and no such range is 0.05 eV wide. Within that stretch it comes nearest at 2.48 eV, where ε is 1.4 + 19i across c and −1.0 + 18i along c."]}, "run_times": {"this_property": ["r²SCAN single point with independent-particle optics (8 atoms, 640 k-points, 320-point k-mesh for the optics, 131 bands, k·p interpolation between the k-points, spin-polarised): 3.0 min on 4 vCPUs (AMD EPYC)."]}}